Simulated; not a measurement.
{"step": "CH3C(C)O* + O* → CH2C(C)O* + OH*", "face": "Mo(110)", "about": "Part of a network of reactions for the thermal atomic layer deposition of Mo on itself. The slab was cut from the crystal at rev-vdW-DF2's lattice (a = 3.149 Å), and is 6.7 Å thick, with its lowest 50% of atoms held. In rev-vdW-DF2's tests of this slab with Cl, CO and an adatom, a finer k-mesh than the energies' moved an energy of adsorption by up to 0.03 eV (1.5%), a wider cell (where the site was the same) by 0.02 eV (0.8%), and more held layers by 0.02 eV (0.9%), where the percentages are of those energies' mean size. ", "method": "Plane-wave PAW DFT in our DFT code. rev-vdW-DF2 made the structures and vibrations, from starts that learned potentials proposed, and r²SCAN+rVV10, optB88-vdW and RPBE are single points on those structures. optB88-vdW is close kin to rev-vdW-DF2, so their agreement shows little, and RPBE has no dispersion, so it binds large fragments too weakly. A star marks what is adsorbed. Each fragment is alone in its cell on a clean face, where a film that grows is crowded and rough. Energies are electronic, with no zero-point energy unless they say so. The slab is Mo64, with its lowest 32 atoms held, in a cell of 1.12 nm² by 25 Å, with a dipole correction. Its k-mesh is 2×2 shifted for structures and 3×3 for energies, which are extrapolated from a Gaussian smearing of 0.2 eV. Each energy had a search for lower electronic states. rev-vdW-DF2's also tested for a magnet, and the other methods have spin only where it found one. Wavenumbers are with the slab held still, so by the reduced mass the stretch of a bond to one of its atoms is too low, by up to about half where that atom is much the lighter. Reactants and products are each at their lowest found, and apart, from runs that aren't among those timed here. Atoms count as bonded within 1.22 times the sum of their covalent radii plus 0.1 Å, and hollows of different stacking aren't told apart.", "search": "The learned potential PET-MAD began 18 scans and 40 guesses with the bonds half made, and refined the lowest, which it also tried at 24 other places. Another learned potential climbed from 32 copies of the lowest tops. DFT tried 4 of the lowest paths, and a lower one may exist. Moves between sites and conformers are taken to be faster than the step. One calculator jumped between all these structures, which is the likely cause of any warning on its trajectory's energy.", "known_errors": ["Against 15 barriers of small molecules on Ru, Rh, Ir and NiAl, derived from measurements (three are those of functionals that match molecular beams, one of them RPBE), the mean absolute error was 0.41 eV (46% of the mean size) in rev-vdW-DF2, 0.50 (55%) in r²SCAN+rVV10, 0.35 (39%) in optB88-vdW and 0.16 (18%) in RPBE. On average rev-vdW-DF2 put the 7 from the gas 0.56 eV (77%) too low, the 5 splittings on the surface 0.29 eV (31%) too low and the 3 recombinations 0.28 eV (22%) too high. In rev-vdW-DF2, 29 differences between them of over 0.2 eV (0.87 on average) were 58% off, and 86% had the right sign. So rev-vdW-DF2 missed our pass mark (0.2 eV and 25%, with differences under 50% off and 85% right in sign). RPBE met it. Trends between faces are barely tested. No measured case had a halogen, a precursor or a large ligand, or was on Mo or a silicide.", "A random 162 steps were searched again on PET-MAD alone, about three times as hard and from another seed. In rev-vdW-DF2 its top was over 0.1 eV lower (about 14% of a typical barrier) in 24, and that much higher in 11. Only 10 of the lower ones were converged saddles that lead to the products, and those were at most 0.5 eV lower.", "As a test of the program alone, VASP made r²SCAN+rVV10 single points on the same structures for 1099 steps of smaller fragments without spin. Its barriers differed from our DFT code's by a mean 0.004 eV (0.6% of their mean size), and by at most 0.03."], "outcome": "The top is a saddle that was converged on DFT's forces, with a negative curvature along its mode. DFT relaxations from its two sides gave the structures before and after it. Those could stop at 0.05 eV/Å, so either may be a shelf and no true minimum.", "top_above_the_reactants_eV": {"rev-vdW-DF2": 1.49, "r²SCAN+rVV10": 1.52, "optB88-vdW": 1.52, "RPBE": 1.64, "range": "0.15 eV, 10% of their mean size (0.03 eV without RPBE)"}, "reaction_energy_eV": {"rev-vdW-DF2": 0.88, "r²SCAN+rVV10": 0.85, "optB88-vdW": 0.91, "RPBE": 1.06, "range": "0.21 eV, 23% of their mean size (0.06 eV without RPBE)", "signs": "agree"}, "rates": {"about": "By transition-state theory, at kT/h over the highest in free energy of the top and the two sides, with no tunnelling, diffusion or count of equivalent paths. Where two fragments meet, a constant is per site, and is to be multiplied by both coverages. The adsorbate's atoms vibrate harmonically on a rigid slab, with imaginary modes and those under 50 cm⁻¹ raised to that, which understates the entropy of what is loosely bound.", "°C": [200, 300, 400], "forward": {"rev-vdW-DF2_zero_point_change_to_the_top_eV": -0.13, "rev-vdW-DF2_prefactor_over_the_top_at_300_°C_per_s": "2.0e+12", "log10_rate_constant_per_s": {"rev-vdW-DF2": [-2.2, 0.3, 2.1], "r²SCAN+rVV10": [-2.6, 0.0, 1.9], "optB88-vdW": [-2.5, 0.1, 1.9], "RPBE": [-3.8, -1.0, 1.0], "range": [1.6, 1.3, 1.1], "range_without_RPBE": [0.4, 0.3, 0.2]}}, "backward": {"rev-vdW-DF2_zero_point_change_to_the_top_eV": -0.12, "rev-vdW-DF2_prefactor_over_the_top_at_300_°C_per_s": "4.9e+12", "log10_rate_constant_per_s": {"rev-vdW-DF2": [7.4, 8.4, 9.0], "r²SCAN+rVV10": [6.7, 7.8, 8.5], "optB88-vdW": [7.5, 8.4, 9.1], "RPBE": [7.7, 8.6, 9.2], "range": [1.0, 0.8, 0.7], "range_without_RPBE": [0.8, 0.6, 0.6]}}}, "in_rev-vdW-DF2": {"apart": {"CH3C(C)O*": "C to 3 Mo; C to 2 Mo; O to 2 Mo", "O*": "O to 3 Mo", "CH2C(C)O*": "C to 3 Mo; C to 1 Mo (×2); O to 2 Mo", "OH*": "O to 3 Mo"}, "along_the_path": {"before": {"eV_against_the_top_on_the_structures_mesh": -1.39, "parting_C3–H5_Å": 1.1, "forming_H5–O8_Å": 2.52, "bonded": "C to 3 Mo; C to 1 Mo; O to 2 Mo; O to 3 Mo"}, "top": {"eV_against_the_top_on_the_structures_mesh": 0.0, "parting_C3–H5_Å": 1.59, "forming_H5–O8_Å": 1.12, "bonded": "C to 3 Mo; C to 1 Mo; O to 2 Mo; O to 3 Mo"}, "after": {"eV_against_the_top_on_the_structures_mesh": -0.41, "parting_C3–H5_Å": 2.87, "forming_H5–O8_Å": 0.97, "bonded": "C to 3 Mo; C to 1 Mo (×2); O to 2 Mo; O to 3 Mo"}}, "at_the_top": {"bonds_to_the_slab_Å": {"C1–Mo(s)": [2.06, 2.1, 2.23], "C2–Mo(s)": [2.7], "O7–Mo(s)": [2.15, 2.21], "O8–Mo(s)": [2.13, 2.16, 2.16]}, "own_bonds_Å": {"C1–C2": 1.43, "C2–C3": 1.4, "C3–H4": 1.09, "C3–H6": 1.09, "C2–O7": 1.39, "H5–O8": 1.12}, "bader_charge_e": -2.26, "bader_charges_e": {"C1": -0.86, "C2": 0.43, "C3": -0.16, "H4": 0.06, "H5": 0.48, "H6": 0.05, "O7": -1.08, "O8": -1.16}, "work_function_eV": {"clean": 4.84, "with_it": 4.6}, "d_band_centre_of_the_bonded_atoms_when_clean_eV": -0.21, "largest_move_of_a_slab_atom_Å": 0.2, "wavenumbers_cm-1": "898i 131 224 248 278 315 325 375 429 516 548 583 620 669 871 875 989 1143 1152 1277 1384 1514 3023 3130", "structure_Å": "C1 0.00 0.00 1.37; C2 -0.93 0.70 2.20; C3 -1.83 0.28 3.18; H4 -2.18 1.04 3.89; H5 -3.12 0.54 2.28; H6 -1.76 -0.74 3.55; O7 -1.02 2.02 1.78; O8 -3.73 0.83 1.38; Mo(s) -1.38 -0.85 0.04; Mo(s) 1.40 -0.84 0.10; Mo(s) 0.39 1.78 0.09; Mo(s) -2.39 1.95 0.12; Mo(s) -4.12 -0.79 0.05; Mo(s) -5.12 1.84 0.07"}}, "run_times": ["a search for a fragment's poses with the learned potential PET-MAD (71 atoms): 260 s on 16 vCPUs (AMD EPYC).", "a search for a step's saddles with the learned potential PET-MAD (72 atoms): 982 s on 16 vCPUs (AMD EPYC).", "rev-vdW-DF2 search for a saddle and its ends in our DFT code, with the learned potential PET-MAD choosing the steps, 2 runs (72 atoms): 520 to 1,021 s each on 16 vCPUs (AMD EPYC).", "rev-vdW-DF2 relaxation of a slab in our DFT code (64 atoms): 29 s on 16 vCPUs (AMD EPYC).", "rev-vdW-DF2 single point on a slab in our DFT code, with a search for lower electronic states, 3 runs (64 to 72 atoms): 20 to 451 s each on 16 vCPUs (AMD EPYC).", "r²SCAN+rVV10 single point on a slab in our DFT code, with a search for lower electronic states, 2 runs (64 to 72 atoms): 166 to 210 s each on 16 vCPUs (AMD EPYC).", "optB88-vdW single point on a slab in our DFT code, with a search for lower electronic states, 2 runs (64 to 72 atoms): 41 to 82 s each on 16 vCPUs (AMD EPYC).", "RPBE single point on a slab in our DFT code, with a search for lower electronic states, 2 runs (64 to 72 atoms): 45 to 55 s each on 16 vCPUs (AMD EPYC).", "searches for saddles and their ends with a learned potential, and not DFT (72 atoms): 18 s on one shared H100.", "rev-vdW-DF2 force constants of an adsorbate by finite differences in our DFT code, 2 runs (72 atoms): 464 to 541 s each on 16 vCPUs (AMD EPYC)."]}